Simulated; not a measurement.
{"formula": "RhSbS3", "space_group": "Pnma", "property": "point defect", "of": {"defect": "Cl on S's site", "site": ["S", "4c", 0.1745, 0.25, 0.4948]}, "method": {"name": "HSE06 supercell at one k-point, with the atoms held where r²SCAN left them after a search in PBEsol, and corrected for its size", "program": "VASP 6.6.1, with our DFT code for the band gap and the permittivities, our DFT code for the step to the valence-band top, and pydefect 0.10.1 for the correction", "known_error": "Twenty donors' levels were 0.13 eV from measured ones on average, but the eight deeper than 0.1 eV were 0.3 off and the worst 1.2. Any check of this hybrid's levels against measurement, here or in the notes, used r²SCAN's step from the supercell's highest filled level to the valence-band top. None was repeated with the hybrid's own step, which is used here. That step is calculated in our DFT code, and is taken to be the same in VASP."}, "notes": ["Only the nearest neighbours are listed, so longer bonds may be left out."], "caution": "Some of these results are doubtful; see the notes after them.", "values": {"host_band_gap_eV": 1.24, "stable_charges": [1, -1], "further_charges_may_be_stable": true, "transition_levels": [{"charges": "+1/-1", "above_valence_band_eV": 1.14, "below_conduction_band_eV": 0.1}]}, "structure": {"cell": {"a": 8.754, "b": 3.666, "c": 12.498}, "sites": [["Rh", "4c", 0.1637, 0.25, 0.048], ["Sb", "4c", 0.0108, 0.25, 0.6697], ["S", "4c", 0.1745, 0.25, 0.4948], ["S", "4c", 0.2989, 0.25, 0.2109], ["S", "4c", 0.4952, 0.25, 0.6014]], "relaxed_in": "r²SCAN", "starting_structure": "a calculated one from the Alexandria database"}, "ground_state": {"method": "r²SCAN", "program": "our DFT code", "energy_above_hull_meV_per_atom": 12, "magnetic_order": "none"}, "notes_on_the_results": {"notes": ["Charges from +1 to −1 were calculated, in a supercell of 60 atoms whose images lie 9.5 Å apart. There, at one mean-value k-point, away from Γ, VASP relaxed 13 defect structures with PBEsol, and then, with r²SCAN, the best at each charge that the defect held. A relaxation stops, often at its first step in the second functional, once it is predicted to gain under 4 meV more in the first or 8 meV in the second, and that gain is counted. One that runs out of steps may have up to 50 meV left. The size correction (after Kumagai and Oba) uses a static permittivity of 17 to 46 by axis. Of three sites it is on the one that is lowest at a charge of +1, by 0.22 and 0.38 eV in PBEsol. Its other charges were started only there, and on another site its levels may differ.", "VASP then ran HSE06 on three of the defect's structures and on the perfect cell, with the atoms held. Those are the states that were stable in r²SCAN or might become so, and the hybrid hasn't tested any other charge. The valence-band top is the perfect cell's highest level, moved by HSE06's own step from its k-point to the true top, and the gap of 1.2 eV is HSE06's by our DFT code. These values leave out spin–orbit coupling, which hardly changes the ground state's gap. The step from the perfect cell's highest filled level to the valence-band top is 0.38 eV, by two HSE06 runs in our DFT code on r²SCAN's structures: the perfect supercell at its one k-point, and the crystal's own cell on a k-mesh. Having only one k-point shifts that level, usually downwards through the exact exchange, and counting the step from it cancels that error.", "As the Fermi level rises through the gap, the defect's charge goes from +1 to −1. (+1/−1) lies 1.14 eV above the valence-band top and 0.10 eV below the conduction-band bottom. It takes more than one electron at once, but there the charge 0 lies 0.09 eV higher by a hydrogen-like estimate, so near that a negative U isn't shown.", "Counting from the valence-band top, the study from r²SCAN's energies, in the same gap, has (+1/0) shallow, about 0.013 eV from the conduction-band bottom by a hydrogen-like model.", "At a charge of +1, it has 2 Rh at 2.47 Å and 1 Sb at 3.00 Å, where S had 2 Rh at 2.41 Å and 1 Sb at 2.61 Å. At a charge of −1, it has 2 Rh at 2.46 to 2.50 Å, where S had 2 Rh at 2.41 Å and 1 Sb at 2.61 Å (of which 1 Sb is now 3.17 Å away).", "In HSE06 some of the charge is in a band at a charge of 0, so that state is left out.", "A charge of 0 came out stable in r²SCAN, and here its energy is only an estimate, so the level that skips it may be false.", "The level (+1/−1) lies so near the conduction-band bottom that the charge −1 may not be stable.", "The remaining notes are on the crystal's structure and ground state.", "Without spin–orbit coupling, a narrow gap in r²SCAN of a compound of Sb, Te, Hg or Tl can be too wide as well as too narrow."]}, "run_times": {"this_property": ["Our DFT code, r²SCAN single point (20 atoms, 30 k-points): 11 s on 4 vCPUs (Intel Xeon).", "Our DFT code, HSE06 single point with band energies (20 atoms, 48 k-points, bands at 6 k-points): 90 s on 32 vCPUs (AMD EPYC).", "Our DFT code, HSE06 single point (20 atoms, 48 k-points): 70 s on 32 vCPUs (AMD EPYC).", "Our DFT code, r²SCAN single point with band energies (20 atoms, 48 k-points, bands at 4 k-points): 37 s on 4 vCPUs (Intel Xeon).", "Our DFT code, r²SCAN DFPT Γ-point phonons, permittivity and Born charges with their ground state (20 atoms, 60 k-points, further k-points of its own for the field's response): 1.9 min on 16 vCPUs (AMD EPYC).", "pydefect, finite-size charge corrections, 14 runs: 2 to 3 s each on 4 vCPUs, summing to 32 s.", "Our DFT code, HSE06 single point of the perfect supercell for the step to the valence-band top (60 atoms, 1 k-point): 20 s on 16 vCPUs (Intel Xeon).", "Our DFT code, HSE06 single point with band edges for the step to the valence-band top (20 atoms, 42 k-points): 36 s on 16 vCPUs (Intel Xeon).", "Its runs, timed or not, include those on the perfect crystal, and the semilocal search for the defect's structures."]}}